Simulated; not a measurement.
{"formula": "PdB2O4", "space_group": "I-42d", "property": "point defect", "of": {"defect": "interstitial Pd"}, "method": {"name": "r²SCAN supercell at one k-point, searched from several starting structures in PBEsol, corrected for its size, and set against HSE06's band edges", "program": "VASP 6.6.1, with our DFT code for the band edges and the permittivity, and pydefect 0.10.1 for the correction"}, "notes": ["Charges from +4 to −2 were calculated, in a supercell of 126 atoms whose images lie 11.7 Å apart. There, at one mean-value k-point, away from Γ, VASP relaxed 18 defect structures with PBEsol, and then, with r²SCAN, the best at each charge that the defect held. A relaxation stops, often at its first step in the second functional, once it is predicted to gain under 4 meV more in the first or 8 meV in the second, and that gain is counted. One that runs out of steps may have up to 50 meV left. The size correction (after Kumagai and Oba) uses a static permittivity of 6.3 to 6.5 by axis.", "Each charge's spin was chosen at a k-point that splits degenerate levels, and in PBEsol unless another came close there, so a higher one may be the true one. Only its likeliest places were calculated, so a lower one may have been missed. Only the nearest neighbours are listed, so longer bonds may be left out.", "The remaining notes are on the crystal's structure and ground state.", "In our tests on compounds of Rh, Ir, Pd, Pt or Au with oxygen or a halogen, the gap in r²SCAN was typically 30 to 50% narrower than HSE06's, which may itself be too wide."], "caution": "Some of these results are doubtful; see the notes after them.", "values": {"stable_charges": null, "transition_levels": null, "formation_energy_with_fermi_level_at_valence_band_top_eV": null, "formation_energy_with_fermi_level_in_mid_gap_eV": null}, "structure": {"cell": {"a": 11.685, "c": 5.709}, "sites": [["Pd", "4a", 0, 0, 0], ["Pd", "8d", 0.4196, 0.25, 0.125], ["B", "8d", 0.9992, 0.25, 0.125], ["B", "16e", 0.1483, 0.6846, 0.4465], ["O", "8d", 0.2487, 0.25, 0.125], ["O", "8d", 0.5893, 0.25, 0.125], ["O", "16e", 0.0698, 0.6625, 0.248], ["O", "16e", 0.0736, 0.1872, 0.2913]], "relaxed_in": "r²SCAN", "starting_structure": "a measured one from the Crystallography Open Database"}, "ground_state": {"method": "r²SCAN", "program": "our DFT code", "energy_above_hull_meV_per_atom": 0, "magnetic_order": "none"}, "notes_on_the_results": {"notes": ["The band edges are HSE06's, by our DFT code, 2.9 eV apart. Aligned by the mean electrostatic potential, HSE06's valence-band top lies 1.04 eV below r²SCAN's, and its conduction-band bottom 0.71 eV above r²SCAN's, whose gap is 1.18 eV with the supercell's settings. Unless it is said below, a deep level stays put while those edges move, so its depth changes by that edge's shift.", "The defect's levels aren't settled, since at a charge of 0 and −1 a run didn't finish or didn't settle.", "The study goes on without counting those runs of the defect, so none of the numbers below is settled. That leaves no calculated state at a charge of −1, though one there may be stable. It may lie far lower, so any formation energy below may be far too high, and any charge beyond those that were calculated is a guess. As the Fermi level rises through the gap, the defect's charge goes from +2 to +1, then 0. (+2/+1) lies 0.55 eV above the valence-band top and 2.37 eV below the conduction-band bottom. (+1/0) lies 1.67 eV above the valence-band top and 1.25 eV below the conduction-band bottom.", "At a charge of +2, with two unpaired electrons and 50% of the atoms' spin on one Pd, it has 7 O at 2.61 to 3.18 Å and 6 Pd at 2.83 to 3.14 Å. At a charge of +1, with one unpaired electron and 71% of the atoms' spin on one Pd, it has 8 O at 2.64 to 3.19 Å and 6 Pd at 2.82 to 3.15 Å. At a charge of 0, with two unpaired electrons and 82% of the atoms' spin on two Pd, it has 4 O at 2.48 to 2.82 Å and 1 Pd at 2.58 Å.", "Formation energy, not settled: 1.57 eV with the Fermi level in mid-gap (−0.45 eV at the valence-band top and 1.78 eV at the conduction-band bottom), under the conditions of growth that favour the defect most, with a chemical potential, counted from the element at 0 K, of 0.00 eV for Pd, in equilibrium with elemental Pd. Under the conditions that favour it least, it costs 0.14 eV more. Where the energy is below zero, the defect would form until it had moved the Fermi level.", "At a charge of 0 the defect can capture a hole from the valence-band top, which frees 1.67 eV. Its luminescence isn't settled, since its levels aren't, so these numbers are only for information. The atoms then move, by 3.9 amu^½ Å in mass-weighted distance, and give 0.60 eV to phonons, so the emission peaks at 1.07 eV. Of that relaxation, 0.15 eV is the correction for the cell's size, mostly for the ions' polarisation beyond it. The motion and its forces are only those within the cell. By the forces that set off that motion, the phonons' mean energy is 72 meV, and so the Huang–Rhys factor is 8.3. That makes the band 0.49 eV wide at half its height in the cold, and 0.52 eV at 300 K. The two states' parabolas cross 0.48 eV up, which is the classical barrier to capture without light. Any error in HSE06's gap passes into these energies.", "At a charge of 0 and −1 at least one starting structure didn't settle, or rearranged the whole cell, and is left out. Where Pd has a partly filled d or f shell, its levels are less sure, since r²SCAN misplaces such a shell."], "on_the_method": {"known_error": "This sort of defect wasn't checked systematically, but donors' levels deeper than 0.1 eV were 0.4 eV from measured ones on average, and anion vacancies' 0.6 eV; formation energies were 0.5 eV off for Schottky and Frenkel pairs, nearly all in halides, and a like calculation of neutral oxygen vacancies was 0.8 eV off."}}, "run_times": {"this_property": ["Our DFT code, r²SCAN single point (42 atoms, 24 k-points): 22 s on 4 vCPUs (Intel Xeon).", "Our DFT code, HSE06 single point with band energies (42 atoms, 45 k-points, bands at 2 k-points): 4.4 min on 16 vCPUs (Intel Xeon).", "Our DFT code, r²SCAN single point with band energies (42 atoms, 45 k-points, bands at 4 k-points): 27 s on 4 vCPUs (Intel Xeon).", "Our DFT code, r²SCAN DFPT Γ-point phonons, permittivity and Born charges with their ground state (42 atoms, 81 k-points, further k-points of its own for the field's response): 5.7 min on 16 vCPUs (AMD EPYC).", "pydefect, finite-size charge corrections, 18 runs: 1 to 3 s each on 4 vCPUs, summing to 40 s.", "Its runs, timed or not, include those on the perfect crystal, and any on an element, but not those behind its hull of competing phases."]}}